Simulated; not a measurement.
{"formula": "Cu2MnTi3Se8", "space_group": "R-3m", "property": "magnetic moments under pressure", "method": {"name": "r²SCAN, from cells of slightly less and more volume with the shape and atoms relaxed, at 0 K", "program": "dft", "known_error": "In our tests of r²SCAN on three strongly magnetic metals, the net moment's fall with pressure was within 12% of the measured one in two of them, but three times too small in YFe₂, and in 29 crystals whose d ln m/d ln V was 1 or more, another meta-GGA found no magnetic order in half, and typically differed by a factor of two in the rest."}, "notes": ["The remaining notes are on the crystal's structure and ground state.", "Without a U, r²SCAN can turn an insulating sulfide or selenide with moments into a metal, as r²SCAN did GaV₄S₈ in our tests, though most such metals had no gap in HSE06 either.", "r²SCAN can give a metal moments that are too large, or that the real one lacks, and can choose the wrong order."], "structure": {"cell": {"a": 7.384, "c": 18.583}, "sites": [["Cu", "6c", 0, 0, 0.3753], ["Mn", "3a", 0, 0, 0], ["Ti", "9d", 0.5, 0, 0.5], ["Se", "6c", 0, 0, 0.2462], ["Se", "18h", 0.1599, 0.8401, 0.0867]], "relaxed_in": "r²SCAN", "starting_structure": "a calculated one, made by putting other elements into a structure from the Materials Project or the Crystallography Open Database and relaxing it with the learned potential PET-OMat"}, "values": {"log_moment_slope_with_log_volume": 0.21, "hydrostatic_bulk_modulus_GPa": 75.2}, "ground_state": {"method": "r²SCAN", "program": "dft", "energy_above_hull_meV_per_atom": 10, "magnetic_order": "ferromagnetic"}, "notes_on_the_results": {"notes": ["With 2% less and more volume (steps of 0.02 in ln V), and the shape and atoms relaxed, in the same magnetic order, the pressure changes by +1.57 and −1.43 GPa, which is a bulk modulus of 75.2 GPa. Each 1% of volume changes a by 0.35% and c by 0.30%.", "The integral of the spin density's size, which is 0.43 μB per atom, changes by −0.47% when squeezed and by +0.36% when stretched, so d ln m/d ln V is 0.21. The net moment changes by −0.014 and +0.011 μB per formula unit."]}, "run_times": {"this_property": ["r²SCAN relaxation in a fixed cell, 5 runs (14 atoms, 7×7×7 k-mesh, spin-polarised): from 25 s (2 steps) to 56 s (4 steps) on 16 vCPUs (Intel Xeon), summing to 3.9 min."]}}